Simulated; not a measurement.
{"material": "amorphous SiO₂/largely crystalline HfO₂ with an oxide layer of 75% Ta and 25% Pm", "family": "dipole layers between amorphous silica and largely crystalline hafnia", "design": {"dopant": "Pm", "codopant": "Ta", "share": 75}, "added_cations_1e14_per_cm2": {"Pm": 1.81, "Ta": 5.44}, "method": "Learned potentials made this structure. NEP89 quenched the two films, and PET-MAD relaxed them, and then, with every mass set to 25 u, melted the middle of the stack at 5000 K, held it at 3200 K for 4.5 ps, cooled it to 1400 K in 9 ps and then to 100 K, and relaxed it. r²SCAN in our DFT code at 500 eV (PAW, Γ point, dipole correction) then relaxed it for up to 12 steps, towards 0.12 eV/Å. Atoms tagged 0 stayed where the potentials put them, and those tagged 2 moved as one body. The undoped stacks' and crystalline oxides' values were calculated beforehand in our DFT code, with the same PAW files. A threshold shift is the vacuum step of a blank, which is the same stack with a layer of HfO₂, less this stack's. The learned potential is poor for open 4f shells, so it melted La in place of Pm, and only the DFT relaxation tells the two apart. There Pm is trivalent, with its 4f electrons held in the core, so their levels are left out of the gap.", "check_against_measurements": "This method missed its check: for six elements, differences between mean shifts were 0.32 V off, where 0.25 was allowed and predicting no change gives 0.44. That supports a large change's direction, and not its size. The other quantities are unchecked. No measured shift was compared for Pm.", "limits": "There is no silicon channel, gate metal or fixed charge, and the layer was put at the interface by hand. The potentials have no explicit long-range electrostatics. PET-MAD's energies favour large dipoles more than r²SCAN's do, so it probably exaggerates differences between layers. The slab's free faces can set its gap. The melt's height is fixed by an assumed volume for each oxide, which the added thickness mostly repeats.", "note": "This is one small glass. Its step scatters from glass to glass by 0.6 to 1.2 V, depending on the layer, so only the mean of many is a prediction. A state's shares are as our DFT code divides it among the atoms, and another division would give other shares.", "caution": "Some of these results are doubtful; see the notes after them.", "zero_of_the_shifts": "The blank only adds HfO₂ to HfO₂, which should shift nothing, yet its vacuum step lies 0.26 ± 0.05 V from that of the stack with no layer, for an unknown cause. So the zero of these shifts is unsure by about that much, and those from the blank were mostly more negative than the measured ones. This layer's mean shift is negative from the blank and positive from the stack with no layer, so the calculation doesn't show which way it moves a threshold.", "threshold_shift_of_all_cells_V": {"mean": -0.23, "standard_error": 0.068, "cells": 128, "mean_from_the_stack_with_no_layer": 0.035}, "r2SCAN": {"vacuum_step_hafnia_less_silica_eV": -0.683, "slab_gap_eV": 4.06, "highest_filled_state_shares": {"Si": 0.0, "O": 0.95, "Hf": 0.04, "Pm": 0.0, "Ta": 0.0}, "lowest_empty_state_shares": {"Si": 0.0, "O": 0.36, "Hf": 0.15, "Pm": 0.01, "Ta": 0.48}, "threshold_shift_V": -0.933, "largest_force_left_eV_per_angstrom": 0.102, "dopants": {"Pm": {"effective_coordination_number": 6.58, "oxygen_bond_angstrom": 2.401, "share_of_its_oxygens_on_Si": 0.07, "share_of_its_oxygens_on_Hf": 0.73}, "Ta": {"effective_coordination_number": 4.82, "oxygen_bond_angstrom": 1.928, "share_of_its_oxygens_on_Si": 0.15, "share_of_its_oxygens_on_Hf": 0.62}}, "Si_O_Si_bridges": 45, "oxygens_on_one_Si": 6, "O_O_bonds": 0}, "structure_from_the_learned_potentials": {"cell_angstrom": [10.5, 10.5, 30.0], "elements": "Si O Si O O O O O O Si O O O O Si Si O Si O Si O O O O Si O Si Si O O Si O O Si Si Si O O O Si O Si O O O Si Si Si Si O O O O O O O O O O O Si Si O O Si O O Si O O O O Hf O O O O O O O O O O O Hf Hf Hf O Hf O O O O O Hf Hf O O Hf O Hf O O O Hf O O O O Hf Hf O O Hf O O O O Hf Hf O O Hf Hf O O Hf O O Hf O O O Hf Hf O O O Hf O Hf O Hf O O O O O Pm O Ta O O Ta Pm O O Ta O Ta O O O Ta O O Ta O O O", "tags": "11101010110010101110000110000110000010011010110111100110111000100001110011112122211211121222111221212222121122212221211121121112211112211221222211111111111111111111111111", "positions_angstrom": [[4.41, 9.649, 12.017], [0.125, 1.017, 10.789], [3.468, 7.996, 14.502], [9.895, 1.526, 6.422], [6.263, 2.539, 12.456], [2.95, 8.216, 5.7], [3.74, 9.148, 13.392], [3.954, 6.67, 9.124], [8.912, 2.261, 12.36], [10.28, 1.361, 12.392], [7.539, 0.433, 5.653], [5.524, 9.154, 5.625], [1.11, 7.211, 12.171], [8.316, 4.594, 8.065], [6.946, 8.696, 10.98], [4.426, 3.384, 8.948], [3.611, 3.156, 12.73], [7.232, 4.396, 9.223], [1.968, 2.778, 10.642], [0.412, 2.685, 6.965], [1.203, 8.597, 7.611], [1.874, 0.763, 8.589], [1.94, 2.366, 6.548], [7.225, 5.711, 10.152], [8.18, 6.015, 11.402], [10.326, 4.081, 6.4], [7.068, 9.426, 6.095], [8.041, 10.284, 8.694], [0.317, 2.795, 8.594], [6.036, 8.047, 9.814], [2.034, 3.222, 12.231], [9.375, 7.399, 7.645], [2.1, 6.208, 7.194], [9.219, 7.242, 6.028], [4.06, 9.236, 6.354], [2.875, 1.327, 7.399], [1.068, 2.164, 12.962], [3.12, 4.274, 8.619], [8.546, 5.795, 5.703], [7.665, 3.142, 11.902], [5.997, 9.326, 12.109], [1.636, 7.568, 6.421], [7.867, 7.57, 11.732], [5.764, 4.244, 8.594], [7.649, 3.229, 10.288], [4.745, 2.297, 11.917], [8.265, 1.59, 6.53], [4.494, 8.182, 9.352], [0.511, 6.77, 10.756], [4.71, 2.899, 10.438], [7.746, 9.931, 10.247], [0.289, 7.352, 5.495], [3.415, 0.221, 6.355], [9.729, 5.798, 11.061], [3.809, 8.987, 10.626], [9.588, 9.929, 8.359], [7.834, 4.754, 12.52], [4.276, 0.761, 11.938], [10.073, 0.22, 13.523], [7.849, 1.303, 8.109], [10.303, 8.498, 8.408], [2.657, 5.803, 8.669], [1.505, 5.952, 9.785], [7.112, 9.356, 7.727], [8.732, 4.411, 6.521], [4.313, 8.902, 7.906], [8.168, 8.371, 5.494], [1.062, 1.793, 9.668], [1.81, 7.821, 14.63], [10.49, 8.072, 9.946], [4.19, 2.051, 8.045], [7.878, 3.098, 6.029], [2.548, 1.954, 20.296], [8.583, 9.215, 15.383], [2.285, 8.33, 18.443], [4.211, 0.724, 20.712], [0.722, 4.252, 24.506], [4.214, 3.249, 20.634], [4.224, 4.252, 24.506], [0.723, 9.501, 24.506], [9.475, 1.842, 22.496], [6.457, 8.582, 18.671], [8.193, 4.476, 16.779], [7.724, 9.5, 24.505], [4.353, 4.607, 19.093], [4.19, 4.819, 15.108], [5.962, 7.313, 20.353], [4.225, 9.5, 24.506], [2.502, 7.307, 20.344], [5.974, 9.818, 22.686], [5.972, 1.844, 22.496], [9.475, 9.817, 22.685], [3.117, 2.982, 18.429], [6.112, 4.202, 14.77], [7.633, 4.556, 19.142], [2.473, 8.35, 24.077], [4.22, 7.06, 24.444], [2.498, 5.744, 18.912], [9.475, 3.101, 24.078], [0.65, 5.949, 20.764], [4.224, 5.685, 22.976], [7.726, 4.251, 24.506], [7.726, 7.059, 24.446], [4.225, 1.81, 24.453], [9.445, 7.275, 20.443], [2.474, 4.569, 22.688], [9.225, 8.598, 18.812], [0.596, 6.368, 17.309], [9.475, 4.565, 22.684], [5.974, 3.1, 24.079], [9.475, 8.349, 24.077], [5.985, 3.363, 18.772], [0.724, 7.059, 24.45], [4.225, 0.438, 22.98], [2.468, 7.096, 22.492], [4.234, 5.921, 20.806], [0.725, 1.81, 24.452], [0.728, 0.703, 20.827], [2.488, 6.771, 16.981], [0.628, 9.8, 18.914], [2.476, 1.848, 22.498], [4.22, 8.377, 20.25], [9.578, 2.047, 20.36], [2.474, 3.102, 24.081], [0.828, 3.223, 20.194], [3.592, 0.672, 16.533], [0.538, 4.848, 18.881], [5.975, 4.568, 22.688], [5.975, 7.093, 22.494], [5.928, 2.01, 20.355], [7.708, 8.538, 20.833], [7.404, 6.576, 15.303], [7.725, 0.659, 20.903], [7.725, 0.435, 22.979], [0.724, 5.687, 22.976], [7.772, 3.164, 20.604], [6.024, 5.881, 18.924], [7.724, 1.809, 24.448], [0.726, 0.438, 22.979], [0.724, 8.463, 20.464], [7.726, 5.684, 22.977], [9.477, 7.093, 22.494], [5.974, 8.35, 24.076], [2.475, 9.821, 22.689], [4.135, 6.58, 14.042], [3.295, 3.094, 15.523], [6.317, 0.614, 18.861], [9.313, 3.282, 18.604], [4.313, 9.778, 18.192], [0.875, 3.68, 17.213], [7.831, 4.89, 14.886], [1.527, 4.678, 12.676], [9.262, 5.891, 18.924], [2.466, 2.07, 16.806], [9.12, 7.404, 16.687], [0.7, 1.579, 16.025], [0.268, 9.536, 16.829], [9.832, 0.011, 15.469], [2.134, 5.441, 15.272], [7.726, 9.872, 19.404], [9.392, 3.562, 14.832], [4.126, 5.43, 16.983], [2.066, 0.713, 18.648], [1.07, 6.17, 13.838], [8.724, 1.312, 16.318], [7.712, 5.931, 20.849], [9.685, 2.969, 16.569], [9.381, 0.535, 18.983], [9.84, 6.113, 14.42], [3.794, 8.222, 16.093]]}, "structure_after_r2SCAN": {"cell_angstrom": [10.5, 10.5, 30.0], "elements": "Si O Si O O O O O O Si O O O O Si Si O Si O Si O O O O Si O Si Si O O Si O O Si Si Si O O O Si O Si O O O Si Si Si Si O O O O O O O O O O O Si Si O O Si O O Si O O O O Hf O O O O O O O O O O O Hf Hf Hf O Hf O O O O O Hf Hf O O Hf O Hf O O O Hf O O O O Hf Hf O O Hf O O O O Hf Hf O O Hf Hf O O Hf O O Hf O O O Hf Hf O O O Hf O Hf O Hf O O O O O Pm O Ta O O Ta Pm O O Ta O Ta O O O Ta O O Ta O O O", "tags": "11101010110010101110000110000110000010011010110111100110111000100001110011112122211211121222111221212222121122212221211121121112211112211221222211111111111111111111111111", "positions_angstrom": [[4.349, 9.66, 11.981], [0.089, 0.977, 10.684], [3.394, 7.902, 14.364], [9.895, 1.526, 6.422], [6.25, 2.47, 12.396], [2.95, 8.216, 5.7], [3.627, 9.096, 13.299], [3.954, 6.67, 9.124], [8.892, 2.218, 12.255], [10.24, 1.295, 12.267], [7.539, 0.433, 5.653], [5.524, 9.154, 5.625], [1.165, 7.23, 12.105], [8.316, 4.594, 8.065], [6.914, 8.711, 10.987], [4.426, 3.384, 8.948], [3.564, 3.199, 12.674], [7.227, 4.408, 9.206], [1.989, 2.71, 10.596], [0.412, 2.685, 6.965], [1.203, 8.597, 7.611], [1.874, 0.763, 8.589], [1.94, 2.366, 6.548], [7.237, 5.734, 10.11], [8.153, 6.027, 11.386], [10.326, 4.081, 6.4], [7.068, 9.426, 6.095], [8.041, 10.284, 8.694], [0.317, 2.795, 8.594], [6.021, 8.05, 9.815], [1.972, 3.171, 12.166], [9.375, 7.399, 7.645], [2.1, 6.208, 7.194], [9.219, 7.242, 6.028], [4.06, 9.236, 6.354], [2.875, 1.327, 7.399], [1.025, 2.079, 12.881], [3.12, 4.274, 8.619], [8.546, 5.795, 5.703], [7.638, 3.1, 11.833], [5.94, 9.358, 12.088], [1.636, 7.568, 6.421], [7.806, 7.567, 11.749], [5.764, 4.244, 8.594], [7.622, 3.214, 10.232], [4.71, 2.29, 11.901], [8.265, 1.59, 6.53], [4.485, 8.183, 9.345], [0.505, 6.779, 10.724], [4.702, 2.898, 10.431], [7.735, 9.928, 10.246], [0.289, 7.352, 5.495], [3.415, 0.221, 6.355], [9.712, 5.836, 11.079], [3.78, 9.016, 10.576], [9.588, 9.929, 8.359], [7.773, 4.718, 12.433], [4.192, 0.773, 11.94], [9.993, 0.061, 13.265], [7.849, 1.303, 8.109], [10.303, 8.498, 8.408], [2.657, 5.803, 8.669], [1.474, 5.949, 9.746], [7.112, 9.356, 7.727], [8.732, 4.411, 6.521], [4.313, 8.902, 7.906], [8.168, 8.371, 5.494], [1.054, 1.77, 9.631], [1.741, 7.683, 14.619], [10.475, 8.088, 9.944], [4.19, 2.051, 8.045], [7.878, 3.098, 6.029], [2.331, 1.803, 19.919], [8.334, 9.082, 15.063], [2.088, 8.226, 18.106], [3.98, 0.545, 20.296], [0.485, 4.071, 24.103], [3.988, 3.086, 20.276], [3.987, 4.071, 24.103], [0.486, 9.32, 24.104], [9.238, 1.662, 22.094], [6.203, 8.424, 18.294], [7.889, 4.21, 16.534], [7.487, 9.319, 24.103], [4.131, 4.456, 18.731], [3.977, 4.643, 14.814], [5.735, 7.156, 19.964], [3.988, 9.319, 24.103], [2.287, 7.156, 19.977], [5.737, 9.637, 22.284], [5.735, 1.664, 22.094], [9.238, 9.636, 22.283], [2.902, 2.823, 18.079], [5.914, 4.131, 14.496], [7.397, 4.389, 18.757], [2.236, 8.169, 23.674], [3.983, 6.879, 24.041], [2.277, 5.594, 18.568], [9.238, 2.92, 23.676], [0.391, 5.776, 20.371], [3.987, 5.504, 22.573], [7.489, 4.07, 24.104], [7.489, 6.878, 24.044], [3.988, 1.63, 24.051], [9.199, 7.104, 20.048], [2.236, 4.389, 22.285], [8.992, 8.452, 18.444], [0.41, 6.272, 16.993], [9.238, 4.384, 22.281], [5.737, 2.919, 23.677], [9.238, 8.169, 23.675], [5.745, 3.202, 18.397], [0.487, 6.878, 24.048], [3.988, 0.257, 22.578], [2.231, 6.915, 22.09], [4.006, 5.769, 20.425], [0.488, 1.629, 24.049], [0.49, 0.511, 20.419], [2.31, 6.662, 16.679], [0.415, 9.65, 18.586], [2.239, 1.667, 22.096], [4.0, 8.22, 19.867], [9.363, 1.887, 19.975], [2.237, 2.921, 23.678], [0.618, 3.054, 19.83], [3.412, 0.476, 16.202], [0.312, 4.71, 18.515], [5.738, 4.387, 22.286], [5.738, 6.912, 22.092], [5.687, 1.842, 19.955], [7.47, 8.381, 20.442], [7.222, 6.48, 15.211], [7.477, 0.481, 20.501], [7.488, 0.254, 22.576], [0.486, 5.506, 22.574], [7.545, 2.977, 20.201], [5.8, 5.716, 18.556], [7.487, 1.628, 24.046], [0.488, 0.257, 22.577], [0.485, 8.284, 20.092], [7.489, 5.504, 22.574], [9.24, 6.912, 22.092], [5.737, 8.169, 23.674], [2.238, 9.641, 22.286], [3.951, 6.472, 13.83], [3.094, 2.917, 15.243], [6.064, 0.45, 18.457], [9.143, 3.143, 18.267], [4.123, 9.59, 17.855], [0.681, 3.551, 16.856], [7.618, 4.813, 14.717], [1.377, 4.617, 12.487], [9.014, 5.756, 18.491], [2.272, 1.851, 16.5], [9.001, 7.338, 16.383], [0.473, 1.397, 15.766], [0.034, 9.34, 16.498], [9.602, -0.149, 15.174], [1.936, 5.252, 15.038], [7.482, 9.718, 19.014], [9.248, 3.58, 14.59], [3.927, 5.273, 16.669], [1.849, 0.558, 18.274], [0.927, 6.098, 13.685], [8.489, 1.2, 15.906], [7.495, 5.764, 20.451], [9.498, 2.817, 16.264], [9.142, 0.392, 18.582], [9.684, 6.146, 14.244], [3.786, 8.094, 15.934]]}, "notes_on_the_results": {"known_limit": "Where our DFT code holds a lanthanide's 4f shell in the core, it uses pslibrary's PAW files with an added f projector. That projector was set by agreement with VASP, so a repeat in VASP isn't wholly independent. "}, "run_times": ["melt and quench of 2 cells with the learned potential PET-MAD, 64 runs (170 atoms): 2,063 to 6,745 s each on 4 vCPUs (AMD EPYC, Intel Xeon).", "r²SCAN relaxation in our DFT code, 128 runs (170 atoms): 132 to 729 s each on 16 vCPUs (AMD EPYC, Intel Xeon).", "HSE06 single point in our DFT code, 4 runs (170 atoms): 686 to 1,830 s each on 16 vCPUs (AMD EPYC, Intel Xeon)."]}